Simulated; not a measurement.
{"formula": "Hf3ZrN2", "space_group": "P-3m1", "property": "optical response and colour of a metal", "method": {"name": "r²SCAN", "program": "dft", "known_error": "In our tests on 21 metals, its reflectance near 633 nm missed the measured one by 4 percentage points in the median, but by 19 to 28 in copper, TiN and AuAl₂, and in an earlier test by 38 in VN."}, "notes": ["The spectrum is that of independent particles, without local fields or spin–orbit coupling. The free electrons' damping isn't calculated, but taken as 0.1 eV. The transitions between bands are smeared by 0.1 eV, and their lifetimes, which would smooth peaks and dips, are left out.", "A reflectance is a flat surface's at normal incidence, and the colour is that of its mirror reflection in daylight. They and ε are means over polarisations. The film is free-standing and has that mean ε, and the sunlight is AM1.5G. The sphere is far smaller than the wavelength, and a value for a range is a mean over photon energy.", "The lowest plasmon is taken as the first energy at which ε₁ rises through zero with an ε₂ under 2, or under 5 if that zero is sharp. The strongest peak of energy loss can lie far higher. Over 8 eV ε₁ often grazes zero, so the plasmon can be many eV wide, and another zero could have counted. Its energy hasn't been tested against measurement."], "values": {"unscreened_plasma_energy_of_free_electrons_eV": 3.37, "polarisation_of_plasmon_and_onset": "none, as they are those of the mean ε", "lowest_plasmon_eV": 16.57, "interband_onset_eV": null, "reflectance_percent": {"450 nm": 42, "550 nm": 46, "633 nm": 44, "650 nm": 44}, "permittivity_at_633_nm": {"ε1": 5.8, "ε2": 15}, "interband_ε2": {"0.5 eV": 25, "0.75 eV": 16, "1 eV": 21, "1.25 eV": 20, "1.5 eV": 14, "2 eV": 15, "3 eV": 10, "5 eV": 7.1}, "colour_CIELAB": {"L*": 73, "a*": -2, "b*": 3, "C*": 4}, "sunlight_absorbed_by_an_opaque_piece_percent": 52, "daylight_through_a_10_nm_film_percent": 30, "width_of_hyperbolic_range_eV": 0.0, "absorption_of_a_small_sphere_in_water_um2_per_um3": {"400 to 700 nm": 17, "700 to 1350 nm": 7.1}, "mean_interband_ε2_from_800_to_2500_nm": 19}, "structure": {"cell": {"a": 6.478, "c": 5.189}, "sites": [["Hf", "6i", 0.1675, 0.8325, 0.2419], ["Zr", "2d", "1/3", "2/3", 0.7422], ["N", "1a", 0, 0, 0], ["N", "3e", 0.5, 0, 0]], "relaxed_in": "r²SCAN", "starting_structure": "a calculated one from the Alexandria database"}, "ground_state": {"method": "r²SCAN", "program": "dft", "energy_above_hull_meV_per_atom": 8, "magnetic_order": "none"}, "notes_on_the_results": {"notes": ["The free electrons' plasma energy is 3.37 eV (3.3 across c and 3.5 along c). The mean ε₁ first rises through zero at 0.84 eV, but with an ε₂ of 20 that is too damped to count as a plasmon. The lowest zero that is sharp, or has little loss, is the plasmon at 16.57 eV.", "Up to 8 eV, the mean ε₂ of the transitions between bands has a local peak of 22 at 1.1 eV. It is already over 1 at 0.3 eV, the lowest energy that is looked at, so no onset is given. A clear window, in which it stays under 1 just above the plasmon, is looked for only where the plasmon lies under 5 eV.", "The absorption of a small sphere of it in water has no strong, clear peak between 0.5 and 5 eV, but rises to 48 μm² per μm³ by 5 eV. The sphere's plasmon needs ε₁ near −3.5 and a small ε₂.", "From 2.44 eV to 3.44 eV, ε₁ is negative for one polarisation and positive for another, and that is the widest of several such stretches. But to count as hyperbolic it has to be larger in size than ε₂ in both, and no such range is 0.05 eV wide. Within that stretch it comes nearest at 2.80 eV, where ε is 3.4 + 11i across c and −1.2 + 11i along c."]}, "run_times": {"this_property": ["r²SCAN single point with independent-particle optics (12 atoms, 432 k-points, 198 bands, k·p interpolation between the k-points): 2.6 min on 4 vCPUs (AMD EPYC)."]}}